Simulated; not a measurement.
{"formula": "Li3CuO3", "space_group": "P4_2/mnm", "property": "spin–orbit splittings at the band edges", "method": {"name": "r²SCAN with spin–orbit coupling", "program": "dft", "known_error": "In our tests on 11 semiconductors with no atom heavier than tellurium, r²SCAN's split-off energies were typically 5% under the measured ones (in Carrier and Wei, arXiv:cond-mat/0403409), while its gaps are usually too narrow, and its spin splittings have had only one test against measurement (Sakano et al., arXiv:1205.3005)."}, "notes": ["The bands, and so the gap, were made self-consistent with spin–orbit coupling, with no atom moved.", "The crystal has an inversion, which with time reversal keeps every level twofold, so no band's spins are split.", "Coordinates of k are in the reciprocal axes of the conventional cell.", "The remaining notes are on the crystal's structure and ground state.", "In our tests on oxides and fluorides of Cu or Ag that is beyond divalent, the gap in r²SCAN was typically 45 to 65% narrower than HSE06's, which may itself be too wide."], "structure": {"cell": {"a": 8.658, "c": 3.563}, "sites": [["Li", "4f", 0.167, 0.167, 0], ["Li", "8i", 0.1404, 0.603, 0], ["Cu", "4f", 0.3867, 0.3867, 0], ["O", "4g", 0.3985, 0.6015, 0], ["O", "8i", 0.1776, 0.3877, 0]], "relaxed_in": "r²SCAN", "starting_structure": "a calculated one from the Materials Project"}, "values": {"r²SCAN_gap_without_the_coupling_eV": 1.59, "r²SCAN_gap_with_the_coupling_eV": 1.59, "valence_top_at": "near k = (0.42, 0, 0)", "conduction_bottom_at": "A", "valence_spin_splitting_meV": 0, "valence_spin_splitting_coefficient_α_eV_Å": 0, "conduction_spin_splitting_meV": 0, "conduction_spin_splitting_coefficient_α_eV_Å": 0}, "measured": ["Measured on Li3CuO3 (phase not stated): band gap 0.88 eV (298 K, n-type)."], "ground_state": {"method": "r²SCAN", "program": "dft", "energy_above_hull_meV_per_atom": 0, "magnetic_order": "none"}, "notes_on_the_results": {"notes": ["Without the coupling, neither edge is a threefold level that lies clear of the other bands, so no split-off energy is given."]}, "run_times": {"this_property": ["r²SCAN+SOC single point with band energies (28 atoms, 32 k-points, with a search for the band edges over many further k-points): 14 s on 16 vCPUs (AMD EPYC)."]}}